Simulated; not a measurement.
{"formula": "Y2SiO5", "space_group": "C2/c", "property": "point defect", "of": {"defect": "Mg on Y's site", "site": ["Y", "8f", 0.1416, 0.1234, 0.8352]}, "method": {"name": "r²SCAN supercell at one k-point, searched from several starting structures in PBEsol, corrected for its size, and set against HSE06's band edges, with the energies of the states that are stable or nearly so from a larger supercell of 192 atoms", "program": "VASP 6.6.1, with our DFT code for the band edges and the permittivity, and pydefect 0.10.1 for the correction", "known_error": "Twenty-four acceptors' levels were 0.26 eV from measured ones on average, and mostly too deep, and localised holes were up to 0.8 eV too deep; formation energies were 0.5 eV off for Schottky and Frenkel pairs, nearly all in halides, and a like calculation of neutral oxygen vacancies was 0.8 eV off; those tests had no larger supercell, with which 21 acceptors' error fell from 0.22 to 0.16 eV."}, "notes": ["Only the nearest neighbours are listed, so longer bonds may be left out. An element's sites are numbered in the order in which the structure lists them. HSE06 often makes so wide a gap too narrow, by a few tenths of an eV or, in the widest, by over 2 eV, so levels may lie further from one edge or both than is given, and one just inside the true gap may be missed. The edges' error also passes into the formation energies of charged states, and of those with a shallow or localised carrier.", "The remaining notes are on the crystal's structure and ground state.", "The gap in r²SCAN is typically 20 to 30% too narrow, by our tests."], "caution": "Some of these results are doubtful; see the notes after them.", "values": {"host_band_gap_eV": 6.51, "stable_charges": [2, 0, -1], "further_charges_may_be_stable": true, "transition_levels": [{"charges": "+2/0", "above_valence_band_eV": null, "below_conduction_band_eV": null}, {"charges": "0/-1", "above_valence_band_eV": 1.67, "below_conduction_band_eV": 4.84, "kind": "hole localised at the defect"}], "formation_energy_with_fermi_level_at_valence_band_top_eV": {"+3": 0.23, "+2": -0.22, "+1": 0.82, "0": 1.7, "-1": 3.37}, "formation_energy_with_fermi_level_in_mid_gap_eV": 0.11, "growth_for_these_energies": {"favours_the_defect": "most", "chemical_potentials_from_elements_at_0_K_eV": {"Mg": -4.85, "Y": -8.14}, "in_equilibrium_with": ["O₂ gas at 1000 K and 1 bar", "solid Mg₂SiO₄ from the Materials Project"]}, "unpaired_electrons": {"+2": 1, "0": 1, "-1": 0}, "capture_of_a_carrier": {"charge_before": 0, "captures": "electron", "zero_phonon_line_eV": 4.84, "relaxation_energy_eV": 1.5, "mean_phonon_energy_meV": 50, "huang_rhys_factor": 29.8, "classical_barrier_to_nonradiative_capture_eV": 1.85, "emission_peak_if_radiative_eV": 3.34, "emission_width_at_300_K_eV": 0.75}}, "structure": {"cell": {"a": 14.431, "b": 6.739, "c": 10.426, "beta": 122.2}, "sites": [["Y", "8f", 0.0367, 0.2446, 0.4653], ["Y", "8f", 0.1416, 0.1234, 0.8352], ["Si", "8f", 0.1814, 0.4094, 0.3075], ["O", "8f", 0.0178, 0.0954, 0.8974], ["O", "8f", 0.0898, 0.4978, 0.1415], ["O", "8f", 0.1191, 0.2133, 0.3206], ["O", "8f", 0.2036, 0.1466, 0.6751], ["O", "8f", 0.2005, 0.4319, 0.9371]], "relaxed_in": "r²SCAN", "starting_structure": "a measured one from the Crystallography Open Database"}, "ground_state": {"method": "r²SCAN", "program": "our DFT code", "energy_above_hull_meV_per_atom": 0, "magnetic_order": "none"}, "notes_on_the_results": {"notes": ["Charges from +3 to −1 were calculated, in a supercell of 96 atoms whose images lie 10.4 Å apart. There, at one mean-value k-point, away from Γ, VASP relaxed 87 defect structures with PBEsol, and then, with r²SCAN, the best at each charge that the defect held. A relaxation stops, often at its first step in the second functional, once it is predicted to gain under 4 meV more in the first or 8 meV in the second, and that gain is counted. One that runs out of steps may have up to 50 meV left. The size correction (after Kumagai and Oba) uses a static permittivity of 10.0 to 12.0 by axis. Each of two sites of Y had its own search through the charges. The numbers here are for the site Y2, on which the defect costs least in r²SCAN, to within 0.05 eV, at a charge of 0.", "Aligned by the mean electrostatic potential, HSE06's valence-band top lies 0.76 eV below r²SCAN's, and its conduction-band bottom 0.29 eV above r²SCAN's, whose gap is 5.45 eV with the supercell's settings. Unless it is said below, a deep level stays put while those edges move, so its depth changes by that edge's shift.", "With r²SCAN, VASP also relaxed the states that are stable or nearly so in a larger supercell, of 192 atoms whose images lie 13.5 Å apart, and corrected them likewise. That changed their energies by +0.30 eV at +3, −0.13 eV at +2, −0.14 eV at +1, −0.01 eV at 0 with the hole trapped and +0.01 eV at −1. The results include those changes, while the structures, the relaxation that follows a capture and any other state's energy are the first cell's. Counting from the valence-band top, the first cell alone gave (+2/0) unsettled at 0.90 eV; (0/−1) at 1.66 eV.", "The level (+2/0) isn't settled, since if the localised hole comes out too deep, it comes out too near the valence band. The crossing (+2/−1) doesn't depend on that, and lies 1.20 eV above the valence-band top. At the level (0/−1) the hole is localised on a single O (one with 1 Mg and 3 Y neighbours). Its energy is taken from the orbital that it empties, in the distorted cell with that orbital filled, since r²SCAN would spread it out, and moves with the valence-band top from r²SCAN to HSE06.", "At a charge of −1, it has 6 O at 2.13 to 2.30 Å, where Y had 6 O at 2.21 to 2.29 Å. At a charge of +2, with one unpaired electron and 90% of the atoms' spin on two O, it has 5 O at 1.95 to 2.17 Å, where Y had 6 O at 2.21 to 2.29 Å (of which 1 O is now 2.89 Å away), and lies 0.6 Å off the site, and one O atom has moved 1.5 Å off its site. At a charge of 0 the defect has the localised hole. 60% of its orbital is on one O, with 18% on another O nearby. The first O's bond to Mg, of 2.14 Å, lengthens by 0.29 Å, and its 3 bonds to Y, of 2.19 to 2.30 Å, lengthen by between 0.07 and 0.12 Å.", "At a charge of +1 it or the atoms near it can rearrange, but the best such structure that was found misses being stable by 0.09 eV where it comes nearest: it has 6 O at 2.00 to 2.23 Å, where Y had 6 O at 2.21 to 2.29 Å, and lies 0.4 Å off the site, and 2 O atoms have moved 0.6 to 0.7 Å towards the defect's site.", "At a charge of 0 the defect can capture an electron from the conduction-band bottom, which frees 4.84 eV. The atoms then move, by 3.5 amu^½ Å in mass-weighted distance, and give 1.50 eV to phonons, so the emission peaks at 3.34 eV. Of that relaxation, 0.36 eV is the correction for the cell's size, mostly for the ions' polarisation beyond it. The motion and its forces are only those within the cell. By the forces that set off that motion, the phonons' mean energy is 50 meV, and so the Huang–Rhys factor is 30. That makes the band 0.65 eV wide at half its height in the cold, and 0.75 eV at 300 K. The two states' parabolas cross 1.9 eV up, which is the classical barrier to capture without light. Any error in HSE06's gap passes into these energies. Stiff modes rule the phonons' mean energy, so the Huang–Rhys factor is a lower bound. The electron is taken from its band's edge, though by this method it first traps itself in this crystal, by 0.25 eV, which would lower the zero-phonon line by as much. In our tests in GaN, this method's emission peaks were 0.15 to 0.9 eV too low.", "The levels on the other site are only for information, and are from r²SCAN's energies in the first supercell, counted from HSE06's valence-band top. On Y1 it costs 0.44 eV more in mid-gap, and has (+2/+1) at 0.95 eV; (+1/−1) at 1.39 eV.", "By this method a hole also traps itself in the perfect crystal, by 0.97 eV, so no more than the rest of its depth binds it to the defect.", "These numbers aren't settled, and are only for information. Counted from the valence-band top, the runs put the level (+2/0) at 0.96 eV.", "O₂ is taken as no richer than at 1000 K and 1 bar, and all else is at 0 K. With the Fermi level less than 0.11 eV above the valence-band top, or less than 3.14 eV below the conduction-band bottom, its energy is below zero, so it would form until it had pushed the Fermi level back."]}, "run_times": {"this_property": ["Our DFT code, r²SCAN single point (32 atoms, 30 k-points): 17 s on 4 vCPUs (Intel Xeon 6975P-C).", "Our DFT code, HSE06 single point with band energies (32 atoms, 16 k-points, bands at 4 k-points): 2.1 min on 16 vCPUs (AMD EPYC).", "Our DFT code, r²SCAN single point with band energies (32 atoms, 60 k-points, bands at 4 k-points): 10 s on 16 vCPUs (AMD EPYC).", "Our DFT code, r²SCAN DFPT Γ-point phonons, permittivity and Born charges with their ground state (32 atoms, 30 k-points, further k-points of its own for the field's response): 86 s on 16 vCPUs (AMD EPYC).", "pydefect, finite-size charge corrections, 99 runs: 1 to 4 s each on 4 vCPUs, summing to 4.0 min.", "Its runs, timed or not, include those on the perfect crystal, and any on an element, but not those behind its hull of competing phases."]}}